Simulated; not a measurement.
{"formula": "GaTaF6", "space_group": "Fm-3m", "property": "relaxed structure and formation energy", "method": {"name": "r²SCAN", "program": "dft", "known_error": "On oxides and halides in our tests, it missed measured formation enthalpies by 0.07 eV per atom and volumes by 1% on average. Its competing phases and elements may have used any of our builds. Put on one zero, their energies agreed within 0.13 meV per atom in nine of ten, but about one magnetic run in fifty ended in another state."}, "notes": ["The values with spin–orbit coupling rest on a further run, with no atom moved. All the others leave it out.", "The hull is built from a list of measured and predicted phases of these elements, in the same method. Most of those were relaxed by a learned potential and then loosely by DFT, which in a few left the potential's cell as it was.", "In our tests the cohesive energies of 22 transition metals missed by 0.4 eV per atom on average, and a compound carries its elements' errors in proportion.", "The formation energy is relative to α-Ga, bcc Ta and F₂ molecules.", "Our list of phases has no other structure of this formula, so none was compared.", "The gap of a halide in r²SCAN is typically 25 to 35% too narrow, by our tests.", "With spin–orbit coupling a gap in r²SCAN is usually too narrow, so it needn't be nearer the real one than the gap without."], "caution": "Some of these results are doubtful; see the notes after them.", "structure": {"cell": {"a": 9.056}, "sites": [["Ga", "4a", 0, 0, 0], ["Ta", "4b", 0.5, 0.5, 0.5], ["F", "24e", 0.2894, 0, 0]], "relaxed_in": "r²SCAN", "before_relaxation": {"source": "a calculated one, made by putting other elements into a structure from the Materials Project or the Crystallography Open Database and relaxing it with the learned potential PET-OMat", "space_group": "Fm-3m", "cell": {"a": 9.122}, "sites": [["Ga", "4a", 0, 0, 0], ["Ta", "4b", 0.5, 0.5, 0.5], ["F", "24e", 0.2886, 0, 0]]}}, "values": {"formation_energy_eV_per_atom": -3.036, "energy_above_hull_meV_per_atom": 50, "cohesive_energy_eV_per_atom": 5.04, "band_gap_eV": 4.53, "gap_is_direct": true, "least_direct_gap_eV": 4.53, "density_g_per_cm3": 3.26, "volume_Å3_per_atom": 23.21, "magnetic_order": "none", "formation_energy_with_spin_orbit_eV_per_atom": -3.033, "band_gap_with_spin_orbit_eV": 4.41, "least_direct_gap_with_spin_orbit_eV": 4.41, "dimensions_of_bonding": 3, "is_polar": false, "nearest_neighbours_Å": {"Ta–F": 1.91, "Ga–F": 2.62}, "neighbours": {"Ga": "6 F at 2.62 Å [GaF₆ octahedron]", "Ta": "6 F at 1.91 Å [TaF₆ octahedron]", "F": "1 Ta at 1.91 Å and 1 Ga at 2.62 Å (Ta–F–Ga 180°)"}, "lowest_mixture_of_other_formulas": [{"formula": "TaF5", "space_group": "C2/m", "share_of_atoms": 0.75, "formation_energy_eV_per_atom": -3.468, "structure_is_from": "the Materials Project"}, {"formula": "GaF3", "space_group": "R-3c", "share_of_atoms": 0.167, "formation_energy_eV_per_atom": -2.903, "structure_is_from": "the Materials Project"}, {"formula": "Ga", "share_of_atoms": 0.083}], "energy_above_that_mixture_meV_per_atom": 50}, "notes_on_the_results": {"notes": ["A learned potential took the relaxation's first steps, and DFT finished it. Its relaxation looked for no distortion of lower symmetry, except any that an order of spins or orbitals brings. A separate calculation of its harmonic phonons, in the same method, gave an imaginary mode. That may mean that the crystal would distort at 0 K. These values are for the structure as given.", "Through its 6 F, Ga shares corners with 6 Ta. Through its 6 F, Ta shares corners with 6 Ga.", "No moments survive from a start with parallel spins.", "The band gap is direct, at L."]}, "run_times": {"relaxation_and_ground_state": ["r²SCAN single point, 2 runs (8 atoms): 4 s (3×3×3 k-mesh) and 7 s (4×4×4 k-mesh, spin-polarised) on 4 vCPUs (AMD EPYC).", "r²SCAN relaxation, 2 runs (8 atoms): 6 s (4×4×4 k-mesh, 6 steps) and 6 s (6×6×6 k-mesh, 2 steps) on 4 vCPUs (AMD EPYC).", "r²SCAN single point with band energies, 3 runs (8 atoms, 4×4×4 k-mesh): from 5 s (bands at 32 k-points) to 5 s (bands at 7 k-points) on 4 vCPUs (AMD EPYC), summing to 15 s.", "r²SCAN+SOC single point with band energies (8 atoms, 3×3×3 k-mesh, bands at 8 k-points): 7 s on 4 vCPUs (AMD EPYC).", "r²SCAN+SOC single point with band energies (8 atoms, 3×3×3 k-mesh, with a search for the band edges over many further k-points): 5 s on 16 vCPUs (AMD EPYC).", "Together these used 4.3 vCPU-minutes."]}}